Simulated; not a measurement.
{"formula": "BaHfSi3O9", "space_group": "P-6c2", "property": "large polarons", "method": {"name": "r²SCAN, by Fröhlich's model and Feynman's solution of it, from the band masses, the Born charges and the vibrations at Γ", "program": "dft", "known_error": "In our tests on six simple semiconductors and halides, the electrons' coupling lay within 20% of the value that follows from measurements in five (listed by Devreese, arXiv:cond-mat/0004497) and was half of it in CuCl (whose measured phonon we took from memory), and holes, edges of d or f bands and compounds of Pb, Bi or Po weren't tested."}, "notes": ["Spin–orbit coupling is left out. Where the edge is made of the p, d or f levels of Hf, it can change a mass severalfold, and the other values change with the mass.", "Masses are in electron masses, at the polar phonons' energy from each band edge, and α is the Fröhlich coupling. The model leaves out short-range forces, which can trap a carrier whatever its α.", "The remaining notes are on the crystal's structure and ground state.", "The gap in r²SCAN is typically 20 to 30% too narrow, by our tests."], "values": {"electron_frohlich_coupling": 3.21, "electron_polaron_binding_meV": 191, "electron_polaron_mass_m_e": 1.3, "hole_frohlich_coupling": 8.13, "hole_polaron_binding_meV": null, "hole_polaron_mass_m_e": null, "mean_longitudinal_polar_phonon_meV": 57}, "structure": {"cell": {"a": 6.772, "c": 10.021}, "sites": [["Ba", "2a", 0, 0, 0], ["Hf", "2c", "1/3", "2/3", 0], ["Si", "6k", 0.4443, 0.0529, 0.25], ["O", "6k", 0.4202, 0.2827, 0.25], ["O", "12l", 0.0869, 0.4081, 0.1165]], "relaxed_in": "r²SCAN", "starting_structure": "a calculated one from the Materials Project"}, "ground_state": {"method": "r²SCAN", "program": "dft", "energy_above_hull_meV_per_atom": 0, "magnetic_order": "none"}, "notes_on_the_results": {"notes": ["ε∞ is 2.82 and ε₀ is 8.63, and 1/ε∞ − 1/ε₀, as a mean over directions, is 0.239. The longitudinal polar modes that screen most lie between 15 and 136 meV. One mean stands for them only roughly.", "Electrons, at Γ: the conductivity mass is 0.63, and α uses ⟨√m⟩² = 0.64. Summed over the polar modes, α is 3.21, and with a mean phonon of 57 meV the length √(ħ/2mω) is 10.2 Å. The polaron is bound by 191 meV, and its mass is 1.3.", "Holes, at K: the conductivity mass is 3.0, and α uses ⟨√m⟩² = 4.2. Summed over the polar modes, α is 8.13, and with a mean phonon of 57 meV the length √(ħ/2mω) is 4.0 Å. The polaron is bound by 569 meV, and its mass is 520. With the band's anisotropy, the coupling is taken to add to the polaron's mass as α = 10.88 would in a round band. By direction and band, the masses run from about 1.4 to 11 or more, so one mass stands for them only roughly. The polaron's binding and mass count as no value, since so strongly coupled a carrier may well trap itself and hop, which a large polaron's model doesn't describe."]}, "run_times": {"this_property": ["r²SCAN DFPT Γ-point phonons, permittivity and Born charges with their ground state (28 atoms, 48 k-points, 48-point k-mesh for the density and further k-points of its own for the field's response): 93 s on 16 vCPUs (AMD EPYC).", "r²SCAN single point with band energies, 2 runs (28 atoms, 48 k-points): 19 s (bands at 42 k-points) and 22 s (bands at 56 k-points) on 16 vCPUs (AMD EPYC).", "Together these used 36 vCPU-minutes."]}}